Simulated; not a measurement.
{"formula": "Tm", "space_group": "P6_3/mmc", "property": "the thermal expansion, the Grüneisen parameter, and the volume and bulk modulus when warm", "method": {"name": "quasi-harmonic phonons, starting from the crystal as relaxed in r²SCAN", "program": "The DFT code; the learned potential PET-OMat", "settings": {"functional": "PBEsol", "axes": false}, "run_in": "PBEsol", "by_quantity": ["bulk modulus: PBEsol, Reuss's bound at 300 K, on the crystal relaxed again in that", "Grüneisen parameter: PBEsol, quasi-harmonic to first order, at 300 K, on the crystal relaxed again in that", "heat capacity: PBEsol, quasi-harmonic to first order, at constant pressure, with the electrons' part, if any, at 300 K, on the crystal relaxed again in that", "linear thermal expansion: PBEsol, quasi-harmonic to first order, at 300 K, on the crystal relaxed again in that; a mean over directions", "mean linear thermal expansion: PBEsol, quasi-harmonic to first order, on the crystal relaxed again in that; a mean over directions"], "in_general": "Phonons at a few wavevectors are calculated with the crystal pulled and pushed, after relaxing it in the chosen functional. Grüneisen's relation gives the expansion, at the volume of 0 K. Further anharmonicity and magnetic disorder are left out. For 50 simple crystals at 300 K, PBEsol and r²SCAN were typically 5–10% off measurement, and one time in ten a quarter off (Adachi, 2009; Corruccini and Gniewek, 1961; others). The DFT code gives the forces and stresses. Our own scripts take the compliance and the phonons by finite differences, and sum over the modes. Learned potentials, on structures that they relaxed, usually guide the choice of wavevectors and swelling.", "caveats": ["Learned potentials only chose its wavevectors and screened its stability.", "This first-order formula was chosen here over the full quasi-harmonic one because it matched measured expansions better, and this crystal may have been among those compared.", "Our PAW files hold the 4f electrons of Tm in the core, as those of a trivalent ion, so its 4f moments and levels are left out unless a method treats that shell by name."]}, "structure": {"cell": {"a": 3.526, "c": 5.663}, "sites": [["Tm", "2c", "1/3", "2/3", 0.25]], "relaxed_in": "r²SCAN", "starting_structure": "a measured one from the Crystallography Open Database"}, "values": {"mean_linear_thermal_expansion_at_300_K_by_PBEsol_in_10⁻⁶/K": 7.8, "mean_linear_thermal_expansion_from_300_to_1000_K_by_PBEsol_in_10⁻⁶/K": 8.3, "mean_Grüneisen_parameter_at_300_K_by_PBEsol": 0.74, "thermal_pressure_coefficient_at_300_K_by_PBEsol_in_MPa/K": 1.1, "Reuss_bulk_modulus_at_300_K_by_PBEsol_in_GPa": "46.5 (and 47.3 at 0 K without vibrations)", "heat_capacity_at_constant_pressure_at_300_K_by_PBEsol_in_J/(K·mol_of_atoms)": 25.9, "volume_at_300_K_with_vibrations_by_PBEsol_in_Å³_per_atom": "28.94 (and 28.73 without them)", "mean_linear_thermal_expansion_at_300_K_in_the_full_quasi-harmonic_approximation_by_PBEsol_in_10⁻⁶/K": 8.0, "share_of_the_positive_part_of_the_expansion_at_300_K_that_modes_with_a_negative_Grüneisen_parameter_cancel_by_PBEsol_in_%": 2}, "notes_on_the_results": {"notes": ["Thermal expansion, quasi-harmonic to first order, in the DFT code with PBEsol, after relaxing the crystal again in that method, to 28.73 Å³ per atom. There it has lost its moments, so these are the phonons of another electronic state. The phonons are frozen waves at 4 special wavevectors, in supercells of up to 8 atoms, with the crystal pulled and pushed by up to 0.8%. The wavevectors were chosen by the learned potential PET-OMat, which gives 9.4 × 10⁻⁶/K for the mean coefficient, on a structure that the potential relaxed and DFT didn't. In our tests such a set typically missed a denser one's mean coefficient by 1%, and one time in ten by 4%.", "At 300 K the mean linear coefficient is 7.8 × 10⁻⁶/K. The mean coefficient is 6.7 at 100 K, 7.5 at 200 K, 7.9 at 400 K, 8.1 at 500 K, 8.3 at 700 K, 8.7 at 1000 K and 9.0 at 1300 K, and averages 8.3 from 300 to 1000 K. The modes and the stiffness are kept as at 0 K, so a real crystal's coefficient usually rises further when hot.", "At 300 K the coefficient is the mean Grüneisen parameter, 0.74, times the heat capacity, 1.49 J/(K cm³), over three times the bulk modulus, 47.1 GPa by Reuss's bound, all at the volume that zero-point motion gives at 0 K. The first two multiply to the thermal pressure coefficient, by which the pressure rises at fixed volume: 1.10 MPa/K. The full quasi-harmonic approximation, which lets the crystal soften as it swells and here, as a simplification, takes each frequency as a straight line in the strain, gives 8.0 × 10⁻⁶/K, which is no surer.", "The lowest third of the modes, at 55 cm⁻¹ on average, have a Grüneisen parameter of 0.27, and add 0.9 × 10⁻⁶/K to the mean coefficient. For the middle third (82 cm⁻¹) those are 0.76 and 2.5, and for the highest (103 cm⁻¹) 1.20 and 4.0. In our test, a finer set of wavevectors typically moved such a parameter by under 0.1, but by up to 0.4, and a frequency by up to 6%. The electrons add 0.3 × 10⁻⁶/K to the mean coefficient. Modes with a negative Grüneisen parameter cancel 2% of what the rest adds.", "Zero-point motion changes the static crystal's volume by +0.15%, and warming to 300 K by a further +0.56%, which makes 28.94 Å³ per atom. That takes the bulk modulus from the static crystal's 47.3 GPa to 46.5. The heat capacity at 300 K is 25.8 J/(K·mol of atoms) at constant volume, and 25.9 at constant pressure. Of each, 1.2 is the electrons'.", "The calculated modes' frequencies follow, in cm⁻¹ at the volume of 0 K, with each one's Grüneisen parameter under an even pressure in brackets. At q = (0, 0, 1/4), which stands for 6.2% of the zone: 2 × 26 (0.34), 46 (1.14), 2 × 64 (0.25), 110 (1.33). At q = (1/4, 0, 1/4), which stands for 37.5% of the zone: 49 (0.35), 51 (0.40), 78 (0.44), 81 (1.18), 84 (0.74), 109 (1.19). At q = (1/2, 0, 1/4), which stands for 18.8% of the zone: 63 (0.19), 64 (0.32), 85 (0.92), 95 (0.73), 101 (1.40), 110 (1.39). At q = (1/4, 1/4, 1/4), which stands for 37.5% of the zone: 57 (−0.21), 68 (0.53), 89 (0.68), 90 (0.88), 102 (1.39), 109 (1.25). Here q is in the reciprocal axes of the conventional cell.", "In DFT the crystal is stable at the wavevectors that were calculated, near the volume that zero-point motion gives it, and hasn't been tested elsewhere. The electrons are smeared by 0.25 eV, which can hide an instability that comes from states near the Fermi level. The crystal is stable throughout the zone in the learned potential PET-OMat, on a structure that the potential relaxed and DFT didn't. Left out are defects, melting and other changes of phase, and any anharmonicity beyond the modes' shift with strain. Tm keeps one valence at every temperature here, though in some real metals that changes, and the volume with it."], "on_the_method": {"caveats": ["The wavevectors were chosen by the learned potential PET-OMat, which gives 9.4 × 10⁻⁶/K for the mean coefficient, on a structure that the potential relaxed and DFT didn't. In our tests such a set typically missed a denser one's mean coefficient by 1%, and one time in ten by 4%.", "For the middle third (82 cm⁻¹) those are 0.76 and 2.5, and for the highest (103 cm⁻¹) 1.20 and 4.0. In our test, a finer set of wavevectors typically moved such a parameter by under 0.1, but by up to 0.4, and a frequency by up to 6%."]}}, "run_times": {"this_calculation": ["PBEsol single point, 21 runs: from 2 s (2 atoms, 196 k-points, spin-polarised) to 17 s (8 atoms, 140 k-points, 530 eV cutoff) on 4 vCPUs (AMD EPYC), summing to 3.0 min.", "PBEsol relaxation, 4 runs (2 atoms): from 11 s (1,764 k-points, 7 steps) to 15 s (4,332 k-points, spin-polarised, 2 steps) on 4 vCPUs (AMD EPYC), summing to 52 s.", "The learned potential PET-OMat, relaxation, and quasi-harmonic phonons in supercells (2-atom unit cell): 17 s on 4 vCPUs (AMD EPYC).", "Together these used 17 vCPU-minutes."]}}